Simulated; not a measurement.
{"formula": "VNi15Ge4", "space_group": "P4/mmm", "property": "orbital make-up of the electronic states", "method": {"name": "r²SCAN, with Löwdin's projections of the states", "program": "our DFT code", "known_error": "In our tests on 61 crystals, our DFT code and VASP agreed within 0.05 eV on a centre and 1 point on a share nine times in ten, but another choice of orbitals often changes a share by 10 to 60% of itself, and typically moves a centre by 0.1 eV, or by 0.3 for an early metal's d and 0.7 for a metal's p."}, "notes": ["Our DFT code projects the states on free atoms' orbitals, made orthogonal by Löwdin's method, and our own script averages over energy, so counts and shares are approximate.", "A shell's centre is the mean energy of the middle 80% of its filled states, over all its element's atoms, and its marks are the means around their 10% and 90% points. Its count includes its share of the bonds, so a formally empty shell has one too.", "Energies are from the Fermi level, and states are counted down to −12 eV, or −17 for V 3d, Ge 4s and Ge 4p. A shell may have gaps between its marks, so its centre is a mean and needn't be a level. Weight in a distant band can pull a mark far out, and the centre too.", "Densities of states are of both spins, and are converged to about 5%, except beside narrow peaks and in dips. Those at the Fermi level are averaged over about 0.1 eV, so beside a steep edge they take in its tail.", "The rest of the states lies in shells that aren't named, such as most elements' outer s, or in no orbital, as between the atoms. Most metals' empty p shells aren't projected on, so their neighbours' counts and shares take in part of that weight."], "structure": {"cell": {"a": 3.531, "c": 17.631}, "sites": [["V", "1a", 0, 0, 0], ["Ni", "1c", 0.5, 0.5, 0], ["Ni", "2e", 0, 0.5, 0.5], ["Ni", "2h", 0.5, 0.5, 0.1983], ["Ni", "2h", 0.5, 0.5, 0.3993], ["Ni", "4i", 0, 0.5, 0.0972], ["Ni", "4i", 0, 0.5, 0.2991], ["Ge", "2g", 0, 0, 0.2011], ["Ge", "2g", 0, 0, 0.4004]], "relaxed_in": "r²SCAN", "starting_structure": "a calculated one from the Alexandria database"}, "values": {"filled_shells": {"V 3d": {"electrons_per_atom": 3.9, "centre_eV": -3.12, "lower_mark_eV": -5.0, "upper_mark_eV": -1.2}, "Ni 3d": {"electrons_per_atom": 8.9, "centre_eV": -2.22, "lower_mark_eV": -4.2, "upper_mark_eV": -0.8}, "Ge 4s": {"electrons_per_atom": 1.5, "centre_eV": -10.01, "lower_mark_eV": -11.9, "upper_mark_eV": -3.7}, "Ge 4p": {"electrons_per_atom": 3.1, "centre_eV": -5.1, "lower_mark_eV": -7.5, "upper_mark_eV": -2.4}}, "states_at_the_fermi_level_per_eV_per_atom": 0.26, "mean_states_per_eV_per_atom_in_ranges_from_the_fermi_level": {"−1.5 to 0 eV": 1.63, "−0.3 to 0 eV": 0.44, "0 to 0.3 eV": 0.55, "0 to 1.5 eV": 0.64}, "shares_at_the_fermi_level_percent": {"Ni 3d": 76, "Ge 4p": 11, "V 3d": 10, "the rest": 4}, "states_at_the_fermi_level_per_eV_per_atom_of_its_element": {"V 3d": 0.51, "Ni 3d": 0.27, "Ge 4s": 0.002, "Ge 4p": 0.14}}, "ground_state": {"method": "r²SCAN", "program": "our DFT code", "energy_above_hull_meV_per_atom": 0, "magnetic_order": "none"}, "notes_on_the_results": {"notes": ["Within 1.5 eV of the Fermi level the density of states, per eV and atom and averaged over about 0.1 eV, is highest (3.13) at −1.40 eV. It stays above half of that from −1.73 to −0.83 eV, which reaches beyond those 1.5 eV. Within 1.5 eV of the Fermi level it is lowest (0.26) at the Fermi level."]}, "run_times": {"this_property": ["Our DFT code, r²SCAN single point with density of states (20 atoms, 300 k-points, 1,444-point k-mesh for the density of states): 48 s on 16 vCPUs (AMD EPYC)."]}}